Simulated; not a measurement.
{"subject": "A step of wet etching: the Si–N bond of Si(NH₂)F₂–NHSiH₃, attacked in water by HO₂⁻, keeping its O–O bond, with 3 further water molecules", "context": "The cluster is a free molecule that stands for one site of silicon nitride, with no lattice to hold it. The etchant is met in the SC-1 clean. Clusters and etchants are crossed systematically, so this needn't be a workable etch, and one step's rate isn't a film's etch rate.", "cluster_smiles": "N[Si:1](F)(F)[NH:2][SiH3]", "etchant_smiles": "[O-:3]O", "numbered_atoms": "1 is the centre, 2 leaves it, and 3 or an atom like it attacks. Protons on N, O, S and halogens are free to move, so the names are of the starting forms.", "total_charge": -1, "method": {"search": "A learned potential (OrbMol-v2), with a correction for the solvent that we fitted to DFT, searched at random for the complexes, intermediates and saddles, with protons passing directly or by way of the other molecules. It kept only paths on which the named etchant breaks the named bond, though a water may bind the centre too, and which leave the cluster's other bonds whole. So an attack by another of the molecules, on another bond or on a capping group may be faster. Most of that search ran on a quicker network that we taught to copy the potential, which then refined the lowest. All structures are closed shells, so no path by way of radicals, or of the solid's own electrons and holes, was searched.", "structures_and_vibrations": "B3LYP-D4 in PySCF, in a C-PCM continuum of water with SMD's radii (but at least 2 Å for metals), then converged the lowest candidates, followed each saddle downhill to both its ends by relaxations in short steps, and gave the vibrations, by differences of its forces. Its basis is def2-SVP on H to F, and def2-TZVP on heavier atoms without the main groups' f functions, with diffuse functions on N, chalcogens and halogens. Every structure, vibration and energy here is from DFT or beyond. ", "energies": "Final energies are single points by PySCF, in the def2-TZVPD basis with density fitting, in SMD's continuum of water at 25 °C, with SMD18's radii for Br and I and at least 2 Å for each metal. Elements past Kr have def2's scalar-relativistic core potentials, and there is no other relativity, no spin–orbit coupling and no counterpoise correction. The second continuum is C-PCM, with 1.2 times the van der Waals radii (1.32 Å for H, and at least 2.4 Å for metals) and no surface tensions. The values in a vacuum are on the same structures. There most ions with two or more negative charges don't bind their last electrons, which only the basis holds in. CCSD(T) is a composite estimate of its basis limit in a vacuum, with ωB97M-V's solvation energy added: Hartree–Fock in quadruple zeta, MP2's correlation extrapolated from triple and quadruple zeta (both by PySCF), and Psi4's DLPNO-CCSD(T) less its local MP2 in triple zeta, with its normal cut-offs, but for a tight one on pairs and looser ones on triples. The bases are jun-cc-pV(n+d)Z for H, B to F and Al to Cl, cc-pwCVnZ for the d block, and aug-cc-pwCVnZ less its highest diffuse shell for the heavier p block, with core potentials from Cu on. The d block's outer cores and the heavier p block's d shells are correlated, and other cores are frozen. On 14 small reactions of ours, the local approximation was 0.014 eV (0.6% of their mean size) from canonical CCSD(T) on average, and at most 0.04 eV (3%), and bound every complex a little too weakly.", "charges_and_bond_orders": "Charges, Wiberg's bond orders (both in intrinsic atomic orbitals) and frontier levels are ωB97M-V's in SMD. Atoms are numbered by their lines in that point's own structure, and angles are in degrees.", "free_energies": "A free energy adds to each method's energy the zero-point and thermal terms of a rigid rotor and harmonic oscillator, with Grimme's free-rotor entropy for soft modes, at 1 mol/L. Each state is the lowest arrangement that was found for it, with no symmetry number or entropy of conformers, so values are for one bond. Changes of conformer and of hydrogen bonds, the moves of protons away from an intermediate's centre or within the reactants' and products' complexes, and a metal's uptake of water are all taken to be fast.", "barriers_and_rates": "The barrier is the largest rise in free energy along the path, from the separate reactants, their complex, or any intermediate that is reached before that rise's top. B3LYP-D4, with estimated thermal terms, judges which minima off the path are so reached. But where such a minimum seemed deep enough to raise the barrier, and its way in lay within about 30 kJ/mol of that top, ωB97M-V at 25 °C settles it for all methods. Every method's barrier is along the path that is lowest by ωB97M-V, which needn't be its own lowest. Rates are Eyring's, with no tunnelling or recrossing. The continuum is that of pure water at 25 °C at every temperature, which is a rough stand-in for a hot or concentrated bath, and its own entropy is counted in the energy. Bringing molecules together costs a gas's entropy here, so a barrier from the separate reactants probably grows too fast with temperature, by roughly 15 kJ/mol in 100 K, and these rates give no reliable activation energy."}, "known_errors": "These calculations missed their check against measurements, in every method. On 31 measured rates of molecules in water, ωB97M-V's barriers are 13 kJ/mol (17%) off on average, which is over a hundredfold in rate. It orders 49 of 53 clearly different pairs of molecules' rates rightly, but its differences are about as far off as the measured ones are large. Against 19 etch rates of Si, Ge and their compounds, each taken as one site's barrier, it's 27 kJ/mol (30%) off, and orders only 16 of 21 clear pairs rightly, so it doesn't predict selectivities. Its 22 activation energies are 30 kJ/mol (51%) too low on average. No molecule tested an oxidation, fluoride's attack on Si, or any bond of Si or Ge but Si–O, and nothing tested HfO₂, ZrO₂, a low-k film or any III–V compound but AlN. For Si–N bonds, ωB97M-V's barriers are 38 kJ/mol (40%) too low on average against six etch rates of silicon nitride, and they wrongly make it faster than silica in dilute HF. In our own tests, three new searches in place of the one, with an earlier and less thorough way of following them up, moved 102 barriers by 4 kJ/mol (6%) on average, 13 of them by over 10, and by at most 26. Converging and vibrating the structures again in a triple-zeta basis on every atom moved 21 smaller cases' barriers by 1.2 kJ/mol (1.4%) on average, and by at most 4. The forces leave out the grid's response. Adding it, on a finer grid, moved 34 structures' free energies by 0.3 kJ/mol on average (0.4% of a typical barrier), and by at most 3.", "separate_reactants": {"about": "The zero of every level is the cluster alone at 1 mol/L, and the etchant together with its waters at 1 mol/L, each in the continuum. The etchant's waters are arranged as in a further search, for forms with fewer hydrogen bonds, whose softer vibrations lower the free energy. ", "cluster": {"centre": "Si2", "centre's_charge": 1.97, "centre's_neighbours": [{"atoms": "Si2–N5", "group": "NH(Si), which leaves", "length_ang": 1.686, "bond_order": 0.83, "charge": -1.21, "hydrogen_bonds_accepted": 0}, {"atoms": "Si2–N1", "group": "NH₂", "length_ang": 1.676, "bond_order": 0.87, "charge": -1.06, "hydrogen_bonds_accepted": 0, "angle_from_the_leaving_atom": 112}, {"atoms": "Si2–F3", "group": "F", "length_ang": 1.616, "bond_order": 0.62, "charge": -0.59, "hydrogen_bonds_accepted": 0, "angle_from_the_leaving_atom": 107}, {"atoms": "Si2–F4", "group": "F", "length_ang": 1.615, "bond_order": 0.62, "charge": -0.59, "hydrogen_bonds_accepted": 0, "angle_from_the_leaving_atom": 114}], "highest_filled_eV": -10.246, "lowest_empty_eV": 0.798}, "etchant_with_its_waters": {"molecules": "HO₂⁻ + 3 H₂O", "highest_filled_eV": -8.871, "imaginary_modes_counted_as_real_per_cm": ["54i"]}}, "mechanism": "associative: the centre takes a new group, and the bond breaks afterwards", "lowest_path_found": [{"point": "the reactants' complex", "molecules": "Si₂H₆N₂F₂ + HO₂⁻ + 3 H₂O", "free_energy_at_25_C_kJ_per_mol": {"ωB97M-V": 27.5, "PBE0-D3(BJ)": 24.5, "r²SCAN-D4": 21.5, "LC-ωPBE-D3(BJ)": 29.6, "CCSD(T)": 27.8, "ωB97M-V in C-PCM": 31.1}, "energy_without_thermal_terms_by_ωB97M-V_kJ_per_mol": -38.1, "centre": "Si2", "centre's_charge": 1.96, "centre's_neighbours": [{"atoms": "Si2–N5", "group": "NH(Si), which leaves", "length_ang": 1.675, "bond_order": 0.85, "charge": -1.22, "hydrogen_bonds_accepted": 0}, {"atoms": "Si2–N1", "group": "NH₂", "length_ang": 1.695, "bond_order": 0.83, "charge": -1.04, "hydrogen_bonds_accepted": 1, "angle_from_the_leaving_atom": 111}, {"atoms": "Si2–F3", "group": "F", "length_ang": 1.615, "bond_order": 0.62, "charge": -0.59, "hydrogen_bonds_accepted": 0, "angle_from_the_leaving_atom": 115}, {"atoms": "Si2–F4", "group": "F", "length_ang": 1.614, "bond_order": 0.62, "charge": -0.58, "hydrogen_bonds_accepted": 0, "angle_from_the_leaving_atom": 109}]}, {"point": "saddle 1", "what": "Between the two ends of its descents, Si2–O8 forms.", "unstable_mode_per_cm": "75i", "that_mode_mostly_changes": ["Si2–O8"], "free_energy_at_25_C_kJ_per_mol": {"ωB97M-V": 44.6, "PBE0-D3(BJ)": 46.1, "r²SCAN-D4": 39.1, "LC-ωPBE-D3(BJ)": 50.2, "CCSD(T)": 49.7, "ωB97M-V in C-PCM": 44.1}, "energy_without_thermal_terms_by_ωB97M-V_kJ_per_mol": -24.7, "centre": "Si2", "centre's_charge": 1.93, "centre's_neighbours": [{"atoms": "Si2–N5", "group": "NH(Si), which leaves", "length_ang": 1.701, "bond_order": 0.79, "charge": -1.21, "hydrogen_bonds_accepted": 1}, {"atoms": "Si2–N1", "group": "NH₂", "length_ang": 1.674, "bond_order": 0.89, "charge": -1.05, "hydrogen_bonds_accepted": 0, "angle_from_the_leaving_atom": 118}, {"atoms": "Si2–F3", "group": "F", "length_ang": 1.619, "bond_order": 0.61, "charge": -0.58, "hydrogen_bonds_accepted": 0, "angle_from_the_leaving_atom": 108}, {"atoms": "Si2–F4", "group": "F", "length_ang": 1.628, "bond_order": 0.6, "charge": -0.6, "hydrogen_bonds_accepted": 0, "angle_from_the_leaving_atom": 109}, {"atoms": "Si2–O8", "group": "O(O)", "length_ang": 2.916, "bond_order": 0.07, "charge": -0.58, "hydrogen_bonds_accepted": 2, "angle_from_the_leaving_atom": 78}]}, {"point": "intermediate 1", "what": "an adduct", "molecules": "Si₂H₇N₂O₂F₂⁻ + 3 H₂O", "free_energy_at_25_C_kJ_per_mol": {"ωB97M-V": -11.6, "PBE0-D3(BJ)": -6.5, "r²SCAN-D4": -14.9, "LC-ωPBE-D3(BJ)": -4.7, "CCSD(T)": -6.7, "ωB97M-V in C-PCM": -16.3}, "energy_without_thermal_terms_by_ωB97M-V_kJ_per_mol": -99.5, "centre": "Si2", "centre's_charge": 1.85, "centre's_neighbours": [{"atoms": "Si2–N5", "group": "NH(Si), which leaves", "length_ang": 1.736, "bond_order": 0.74, "charge": -1.19, "hydrogen_bonds_accepted": 0}, {"atoms": "Si2–N1", "group": "NH₂", "length_ang": 1.752, "bond_order": 0.73, "charge": -1.01, "hydrogen_bonds_accepted": 1, "angle_from_the_leaving_atom": 125}, {"atoms": "Si2–F3", "group": "F", "length_ang": 1.709, "bond_order": 0.48, "charge": -0.64, "hydrogen_bonds_accepted": 0, "angle_from_the_leaving_atom": 91}, {"atoms": "Si2–F4", "group": "F", "length_ang": 1.753, "bond_order": 0.44, "charge": -0.63, "hydrogen_bonds_accepted": 1, "angle_from_the_leaving_atom": 91}, {"atoms": "Si2–O7", "group": "O(O)", "length_ang": 1.73, "bond_order": 0.62, "charge": -0.57, "hydrogen_bonds_accepted": 0, "angle_from_the_leaving_atom": 118}]}, {"point": "saddle 2", "what": "Between the two ends of its descents, H12 moves from O8 to N1.", "unstable_mode_per_cm": "803i", "that_mode_mostly_changes": ["N1–H12", "O8–H12"], "free_energy_at_25_C_kJ_per_mol": {"ωB97M-V": 9.6, "PBE0-D3(BJ)": 6.3, "r²SCAN-D4": -3.9, "LC-ωPBE-D3(BJ)": 10.6, "CCSD(T)": 11.3, "ωB97M-V in C-PCM": 5.8}, "energy_without_thermal_terms_by_ωB97M-V_kJ_per_mol": -66.4, "centre": "Si2", "centre's_charge": 1.87, "centre's_neighbours": [{"atoms": "Si2–N5", "group": "NH(Si), which leaves", "length_ang": 1.738, "bond_order": 0.74, "charge": -1.18, "hydrogen_bonds_accepted": 1}, {"atoms": "Si2–N1", "group": "NH₂", "length_ang": 1.852, "bond_order": 0.57, "charge": -0.94, "hydrogen_bonds_accepted": 1, "angle_from_the_leaving_atom": 96}, {"atoms": "Si2–F3", "group": "F", "length_ang": 1.652, "bond_order": 0.58, "charge": -0.61, "hydrogen_bonds_accepted": 0, "angle_from_the_leaving_atom": 121}, {"atoms": "Si2–F4", "group": "F", "length_ang": 1.716, "bond_order": 0.48, "charge": -0.63, "hydrogen_bonds_accepted": 0, "angle_from_the_leaving_atom": 90}, {"atoms": "Si2–O7", "group": "O(O)", "length_ang": 1.732, "bond_order": 0.63, "charge": -0.56, "hydrogen_bonds_accepted": 1, "angle_from_the_leaving_atom": 124}], "other_changing_bonds": [{"atoms": "N1–H12", "length_ang": 1.338, "bond_order": 0.39}, {"atoms": "O8–H12", "length_ang": 1.165, "bond_order": 0.47}]}, {"point": "intermediate 2", "what": "an adduct", "molecules": "Si₂H₇N₂O₂F₂⁻ + 3 H₂O", "free_energy_at_25_C_kJ_per_mol": {"ωB97M-V": 0.4, "PBE0-D3(BJ)": 1.0, "r²SCAN-D4": -8.7, "LC-ωPBE-D3(BJ)": 2.1, "CCSD(T)": 4.1, "ωB97M-V in C-PCM": 2.4}, "energy_without_thermal_terms_by_ωB97M-V_kJ_per_mol": -86.3, "centre": "Si2", "centre's_charge": 1.89, "centre's_neighbours": [{"atoms": "Si2–N5", "group": "NH(Si), which leaves", "length_ang": 1.734, "bond_order": 0.74, "charge": -1.19, "hydrogen_bonds_accepted": 1}, {"atoms": "Si2–N1", "group": "NH₃", "length_ang": 1.949, "bond_order": 0.45, "charge": -0.77, "hydrogen_bonds_accepted": 0, "angle_from_the_leaving_atom": 91}, {"atoms": "Si2–F3", "group": "F", "length_ang": 1.65, "bond_order": 0.57, "charge": -0.61, "hydrogen_bonds_accepted": 0, "angle_from_the_leaving_atom": 119}, {"atoms": "Si2–F4", "group": "F", "length_ang": 1.698, "bond_order": 0.5, "charge": -0.62, "hydrogen_bonds_accepted": 0, "angle_from_the_leaving_atom": 91}, {"atoms": "Si2–O7", "group": "O(O)", "length_ang": 1.677, "bond_order": 0.73, "charge": -0.61, "hydrogen_bonds_accepted": 0, "angle_from_the_leaving_atom": 125}]}, {"point": "saddle 3", "what": "Between the two ends of its descents, Si2–O10 forms, H21 moves from O10 to O11 and H23 moves from O11 to O8.", "unstable_mode_per_cm": "839i", "that_mode_mostly_changes": ["O11–H23", "O8–H23"], "free_energy_at_25_C_kJ_per_mol": {"ωB97M-V": 24.7, "PBE0-D3(BJ)": 26.6, "r²SCAN-D4": 9.7, "LC-ωPBE-D3(BJ)": 24.3, "CCSD(T)": 36.4, "ωB97M-V in C-PCM": 20.5}, "energy_without_thermal_terms_by_ωB97M-V_kJ_per_mol": -53.1, "centre": "Si2", "centre's_charge": 1.84, "centre's_neighbours": [{"atoms": "Si2–N5", "group": "NH(Si), which leaves", "length_ang": 1.777, "bond_order": 0.67, "charge": -1.18, "hydrogen_bonds_accepted": 0}, {"atoms": "Si2–N1", "group": "NH₃", "length_ang": 1.936, "bond_order": 0.46, "charge": -0.76, "hydrogen_bonds_accepted": 0, "angle_from_the_leaving_atom": 174}, {"atoms": "Si2–F3", "group": "F", "length_ang": 1.704, "bond_order": 0.5, "charge": -0.65, "hydrogen_bonds_accepted": 0, "angle_from_the_leaving_atom": 93}, {"atoms": "Si2–F4", "group": "F", "length_ang": 1.709, "bond_order": 0.5, "charge": -0.65, "hydrogen_bonds_accepted": 0, "angle_from_the_leaving_atom": 98}, {"atoms": "Si2–O7", "group": "O(O)", "length_ang": 1.772, "bond_order": 0.57, "charge": -0.59, "hydrogen_bonds_accepted": 0, "angle_from_the_leaving_atom": 88}, {"atoms": "Si2–O10", "group": "OH₂", "length_ang": 1.978, "bond_order": 0.35, "charge": -0.74, "hydrogen_bonds_accepted": 0, "angle_from_the_leaving_atom": 92}], "other_changing_bonds": [{"atoms": "O8–H23", "length_ang": 1.199, "bond_order": 0.44}, {"atoms": "O10–H21", "length_ang": 1.062, "bond_order": 0.59}, {"atoms": "O11–H21", "length_ang": 1.44, "bond_order": 0.25}, {"atoms": "O11–H23", "length_ang": 1.222, "bond_order": 0.42}]}, {"point": "intermediate 3", "what": "an adduct", "molecules": "Si₂H₉N₂O₃F₂⁻ + 2 H₂O", "free_energy_at_25_C_kJ_per_mol": {"ωB97M-V": -31.9, "PBE0-D3(BJ)": -22.6, "r²SCAN-D4": -36.3, "LC-ωPBE-D3(BJ)": -27.9, "CCSD(T)": -26.8, "ωB97M-V in C-PCM": -27.9}, "energy_without_thermal_terms_by_ωB97M-V_kJ_per_mol": -125.4, "centre": "Si2", "centre's_charge": 1.83, "centre's_neighbours": [{"atoms": "Si2–N5", "group": "NH(Si), which leaves", "length_ang": 1.823, "bond_order": 0.61, "charge": -1.16, "hydrogen_bonds_accepted": 1}, {"atoms": "Si2–N1", "group": "NH₃", "length_ang": 1.993, "bond_order": 0.41, "charge": -0.76, "hydrogen_bonds_accepted": 0, "angle_from_the_leaving_atom": 91}, {"atoms": "Si2–F3", "group": "F", "length_ang": 1.73, "bond_order": 0.47, "charge": -0.65, "hydrogen_bonds_accepted": 0, "angle_from_the_leaving_atom": 89}, {"atoms": "Si2–F4", "group": "F", "length_ang": 1.735, "bond_order": 0.46, "charge": -0.62, "hydrogen_bonds_accepted": 1, "angle_from_the_leaving_atom": 91}, {"atoms": "Si2–O7", "group": "O(O)", "length_ang": 1.797, "bond_order": 0.55, "charge": -0.58, "hydrogen_bonds_accepted": 0, "angle_from_the_leaving_atom": 94}, {"atoms": "Si2–O10", "group": "OH", "length_ang": 1.75, "bond_order": 0.57, "charge": -0.9, "hydrogen_bonds_accepted": 1, "angle_from_the_leaving_atom": 179}]}, {"point": "saddle 4", "what": "Between the two ends of its descents, H20 moves from O8 to N5.", "unstable_mode_per_cm": "800i", "that_mode_mostly_changes": ["O8–H20", "N5–H20"], "free_energy_at_25_C_kJ_per_mol": {"ωB97M-V": -10.4, "PBE0-D3(BJ)": -9.9, "r²SCAN-D4": -25.5, "LC-ωPBE-D3(BJ)": -11.8, "CCSD(T)": -4.4, "ωB97M-V in C-PCM": -7.8}, "energy_without_thermal_terms_by_ωB97M-V_kJ_per_mol": -94.1, "centre": "Si2", "centre's_charge": 1.85, "centre's_neighbours": [{"atoms": "Si2–N5", "group": "NH₂(Si), which leaves", "length_ang": 1.907, "bond_order": 0.5, "charge": -1.04, "hydrogen_bonds_accepted": 0}, {"atoms": "Si2–N1", "group": "NH₃", "length_ang": 1.988, "bond_order": 0.42, "charge": -0.77, "hydrogen_bonds_accepted": 0, "angle_from_the_leaving_atom": 88}, {"atoms": "Si2–F3", "group": "F", "length_ang": 1.718, "bond_order": 0.49, "charge": -0.64, "hydrogen_bonds_accepted": 0, "angle_from_the_leaving_atom": 87}, {"atoms": "Si2–F4", "group": "F", "length_ang": 1.701, "bond_order": 0.5, "charge": -0.65, "hydrogen_bonds_accepted": 0, "angle_from_the_leaving_atom": 93}, {"atoms": "Si2–O7", "group": "O(O)", "length_ang": 1.785, "bond_order": 0.56, "charge": -0.64, "hydrogen_bonds_accepted": 0, "angle_from_the_leaving_atom": 89}, {"atoms": "Si2–O10", "group": "OH", "length_ang": 1.743, "bond_order": 0.59, "charge": -0.89, "hydrogen_bonds_accepted": 1, "angle_from_the_leaving_atom": 177}], "other_changing_bonds": [{"atoms": "N5–H20", "length_ang": 1.218, "bond_order": 0.49}, {"atoms": "O8–H20", "length_ang": 1.287, "bond_order": 0.36}]}, {"point": "intermediate 4", "what": "an adduct", "molecules": "Si₂H₉N₂O₃F₂⁻ + 2 H₂O", "free_energy_at_25_C_kJ_per_mol": {"ωB97M-V": -22.6, "PBE0-D3(BJ)": -15.7, "r²SCAN-D4": -33.2, "LC-ωPBE-D3(BJ)": -19.7, "CCSD(T)": -15.2, "ωB97M-V in C-PCM": -17.7}, "energy_without_thermal_terms_by_ωB97M-V_kJ_per_mol": -121.8, "centre": "Si2", "centre's_charge": 1.86, "centre's_neighbours": [{"atoms": "Si2–N5", "group": "NH₂(Si), which leaves", "length_ang": 1.984, "bond_order": 0.42, "charge": -0.93, "hydrogen_bonds_accepted": 0}, {"atoms": "Si2–N1", "group": "NH₃", "length_ang": 1.949, "bond_order": 0.44, "charge": -0.76, "hydrogen_bonds_accepted": 0, "angle_from_the_leaving_atom": 176}, {"atoms": "Si2–F3", "group": "F", "length_ang": 1.72, "bond_order": 0.47, "charge": -0.64, "hydrogen_bonds_accepted": 0, "angle_from_the_leaving_atom": 88}, {"atoms": "Si2–F4", "group": "F", "length_ang": 1.707, "bond_order": 0.49, "charge": -0.66, "hydrogen_bonds_accepted": 0, "angle_from_the_leaving_atom": 88}, {"atoms": "Si2–O7", "group": "O(O)", "length_ang": 1.764, "bond_order": 0.57, "charge": -0.65, "hydrogen_bonds_accepted": 0, "angle_from_the_leaving_atom": 91}, {"atoms": "Si2–O10", "group": "OH", "length_ang": 1.712, "bond_order": 0.63, "charge": -0.99, "hydrogen_bonds_accepted": 0, "angle_from_the_leaving_atom": 92}]}, {"point": "saddle 5", "what": "Between the two ends of its descents, Si2–N5 breaks.", "unstable_mode_per_cm": "47i", "that_mode_mostly_changes": ["Si2–N5"], "free_energy_at_25_C_kJ_per_mol": {"ωB97M-V": 3.1, "PBE0-D3(BJ)": 9.9, "r²SCAN-D4": -6.7, "LC-ωPBE-D3(BJ)": 9.8, "CCSD(T)": 10.9, "ωB97M-V in C-PCM": 10.2}, "energy_without_thermal_terms_by_ωB97M-V_kJ_per_mol": -87.1, "centre": "Si2", "centre's_charge": 1.92, "centre's_neighbours": [{"atoms": "Si2–N5", "group": "NH₂(Si), which leaves", "length_ang": 3.029, "bond_order": 0.06, "charge": -1.02, "hydrogen_bonds_accepted": 0}, {"atoms": "Si2–N1", "group": "NH₃", "length_ang": 1.941, "bond_order": 0.45, "charge": -0.76, "hydrogen_bonds_accepted": 0, "angle_from_the_leaving_atom": 76}, {"atoms": "Si2–F3", "group": "F", "length_ang": 1.648, "bond_order": 0.57, "charge": -0.62, "hydrogen_bonds_accepted": 0, "angle_from_the_leaving_atom": 167}, {"atoms": "Si2–F4", "group": "F", "length_ang": 1.663, "bond_order": 0.54, "charge": -0.62, "hydrogen_bonds_accepted": 0, "angle_from_the_leaving_atom": 74}, {"atoms": "Si2–O7", "group": "O(O)", "length_ang": 1.707, "bond_order": 0.67, "charge": -0.63, "hydrogen_bonds_accepted": 0, "angle_from_the_leaving_atom": 78}, {"atoms": "Si2–O10", "group": "OH", "length_ang": 1.682, "bond_order": 0.7, "charge": -0.93, "hydrogen_bonds_accepted": 1, "angle_from_the_leaving_atom": 90}]}, {"point": "the products' complex", "molecules": "SiH₄NO₃F₂⁻ + SiH₅N + 2 H₂O", "free_energy_at_25_C_kJ_per_mol": {"ωB97M-V": -36.5, "PBE0-D3(BJ)": -32.1, "r²SCAN-D4": -41.9, "LC-ωPBE-D3(BJ)": -30.1, "CCSD(T)": -32.1, "ωB97M-V in C-PCM": -39.5}, "energy_without_thermal_terms_by_ωB97M-V_kJ_per_mol": -121.7, "centre": "Si2", "centre's_charge": 1.89, "centre's_neighbours": [{"atoms": "Si2–N5", "group": "NH₂(Si), which leaves", "length_ang": 3.806, "bond_order": 0, "charge": -1.01, "hydrogen_bonds_accepted": 1}, {"atoms": "Si2–N1", "group": "NH₂", "length_ang": 1.736, "bond_order": 0.75, "charge": -1.03, "hydrogen_bonds_accepted": 1}, {"atoms": "Si2–F3", "group": "F", "length_ang": 1.708, "bond_order": 0.48, "charge": -0.65, "hydrogen_bonds_accepted": 0}, {"atoms": "Si2–F4", "group": "F", "length_ang": 1.733, "bond_order": 0.46, "charge": -0.64, "hydrogen_bonds_accepted": 1}, {"atoms": "Si2–O7", "group": "O(O)", "length_ang": 1.731, "bond_order": 0.63, "charge": -0.56, "hydrogen_bonds_accepted": 0}, {"atoms": "Si2–O10", "group": "OH", "length_ang": 1.673, "bond_order": 0.69, "charge": -0.9, "hydrogen_bonds_accepted": 1}]}], "barrier": {"at_25_C_kJ_per_mol": {"ωB97M-V": 44.6, "PBE0-D3(BJ)": 46.1, "r²SCAN-D4": 39.1, "LC-ωPBE-D3(BJ)": 50.2, "CCSD(T)": 49.7, "ωB97M-V in C-PCM": 44.1}, "range_over_the_methods_kJ_per_mol": 11.1, "that_range_as_percent_of_ωB97M-V's_barrier": 25, "by_ωB97M-V_it_runs": "from the separate reactants to saddle 1", "its_parts_by_ωB97M-V_kJ_per_mol": {"energy_in_a_vacuum": -73.3, "the_continuum": 48.6, "zero_point_energy": 9.7, "thermal_enthalpy": -3.3, "minus_T_times_entropy": 62.9}, "the_same_rise_by_the_structures'_B3LYP-D4_kJ_per_mol": 43.6}, "rates": [{"celsius": 25, "barrier_by_ωB97M-V_kJ_per_mol": 44.6, "log10_of_the_rate_per_second_with_1_mol_per_L_of_etchant": {"ωB97M-V": 5.0, "PBE0-D3(BJ)": 4.7, "r²SCAN-D4": 5.9, "LC-ωPBE-D3(BJ)": 4.0, "CCSD(T)": 4.1, "ωB97M-V in C-PCM": 5.1}, "log10_of_the_dilute_rate_constant_from_the_separate_reactants_by_ωB97M-V_L_per_mol_s": 5.0}, {"celsius": 80, "barrier_by_ωB97M-V_kJ_per_mol": 55.9, "log10_of_the_rate_per_second_with_1_mol_per_L_of_etchant": {"ωB97M-V": 4.6, "PBE0-D3(BJ)": 4.4, "r²SCAN-D4": 5.4, "LC-ωPBE-D3(BJ)": 3.8, "CCSD(T)": 3.9, "ωB97M-V in C-PCM": 4.7}}], "another_path": {"mechanism": "associative: the centre takes a new group, and the bond breaks afterwards", "points": ["the reactants' complex", {"point": "saddle 6", "what": "Between the two ends of its descents, Si2–O10 forms and H21 moves from O10 to O8.", "unstable_mode_per_cm": "53i", "that_mode_mostly_changes": ["Si2–O10"], "free_energy_at_25_C_kJ_per_mol": {"ωB97M-V": 45.4, "PBE0-D3(BJ)": 47.8, "r²SCAN-D4": 42.3, "LC-ωPBE-D3(BJ)": 51.5, "CCSD(T)": 48.5, "ωB97M-V in C-PCM": 47.4}, "energy_without_thermal_terms_by_ωB97M-V_kJ_per_mol": -19.7, "centre": "Si2", "centre's_charge": 1.95, "centre's_neighbours": [{"atoms": "Si2–N5", "group": "NH(Si), which leaves", "length_ang": 1.697, "bond_order": 0.8, "charge": -1.2, "hydrogen_bonds_accepted": 1}, {"atoms": "Si2–N1", "group": "NH₂", "length_ang": 1.682, "bond_order": 0.87, "charge": -1.06, "hydrogen_bonds_accepted": 0, "angle_from_the_leaving_atom": 119}, {"atoms": "Si2–F3", "group": "F", "length_ang": 1.624, "bond_order": 0.6, "charge": -0.57, "hydrogen_bonds_accepted": 1, "angle_from_the_leaving_atom": 110}, {"atoms": "Si2–F4", "group": "F", "length_ang": 1.617, "bond_order": 0.61, "charge": -0.59, "hydrogen_bonds_accepted": 0, "angle_from_the_leaving_atom": 106}, {"atoms": "Si2–O10", "group": "OH₂", "length_ang": 2.966, "bond_order": 0.06, "charge": -0.83, "hydrogen_bonds_accepted": 0, "angle_from_the_leaving_atom": 71}]}, {"point": "intermediate 5", "what": "an adduct", "molecules": "Si₂H₇N₂OF₂⁻ + H₂O₂ + 2 H₂O", "free_energy_at_25_C_kJ_per_mol": {"ωB97M-V": -28.9, "PBE0-D3(BJ)": -26.1, "r²SCAN-D4": -31.9, "LC-ωPBE-D3(BJ)": -24.8, "CCSD(T)": -24.3, "ωB97M-V in C-PCM": -33.3}, "energy_without_thermal_terms_by_ωB97M-V_kJ_per_mol": -120.0, "centre": "Si2", "centre's_charge": 1.87, "centre's_neighbours": [{"atoms": "Si2–N5", "group": "NH(Si), which leaves", "length_ang": 1.735, "bond_order": 0.75, "charge": -1.19, "hydrogen_bonds_accepted": 0}, {"atoms": "Si2–N1", "group": "NH₂", "length_ang": 1.759, "bond_order": 0.71, "charge": -1.0, "hydrogen_bonds_accepted": 1, "angle_from_the_leaving_atom": 124}, {"atoms": "Si2–F3", "group": "F", "length_ang": 1.754, "bond_order": 0.43, "charge": -0.63, "hydrogen_bonds_accepted": 1, "angle_from_the_leaving_atom": 89}, {"atoms": "Si2–F4", "group": "F", "length_ang": 1.731, "bond_order": 0.47, "charge": -0.67, "hydrogen_bonds_accepted": 0, "angle_from_the_leaving_atom": 92}, {"atoms": "Si2–O11", "group": "OH", "length_ang": 1.699, "bond_order": 0.65, "charge": -0.88, "hydrogen_bonds_accepted": 1, "angle_from_the_leaving_atom": 119}]}, {"point": "saddle 7", "what": "Between the two ends of its descents, H12 moves from O11 to N1.", "unstable_mode_per_cm": "784i", "that_mode_mostly_changes": ["N1–H12", "O11–H12"], "free_energy_at_25_C_kJ_per_mol": {"ωB97M-V": 3.1, "PBE0-D3(BJ)": -1.1, "r²SCAN-D4": -8.3, "LC-ωPBE-D3(BJ)": 2.9, "CCSD(T)": 9.0, "ωB97M-V in C-PCM": -3.4}, "energy_without_thermal_terms_by_ωB97M-V_kJ_per_mol": -75.3, "centre": "Si2", "centre's_charge": 1.88, "centre's_neighbours": [{"atoms": "Si2–N5", "group": "NH(Si), which leaves", "length_ang": 1.728, "bond_order": 0.76, "charge": -1.19, "hydrogen_bonds_accepted": 0}, {"atoms": "Si2–N1", "group": "NH₂", "length_ang": 1.852, "bond_order": 0.57, "charge": -0.92, "hydrogen_bonds_accepted": 1, "angle_from_the_leaving_atom": 94}, {"atoms": "Si2–F3", "group": "F", "length_ang": 1.748, "bond_order": 0.47, "charge": -0.65, "hydrogen_bonds_accepted": 0, "angle_from_the_leaving_atom": 89}, {"atoms": "Si2–F4", "group": "F", "length_ang": 1.664, "bond_order": 0.57, "charge": -0.62, "hydrogen_bonds_accepted": 0, "angle_from_the_leaving_atom": 120}, {"atoms": "Si2–O10", "group": "OH", "length_ang": 1.699, "bond_order": 0.66, "charge": -0.89, "hydrogen_bonds_accepted": 1, "angle_from_the_leaving_atom": 125}], "other_changing_bonds": [{"atoms": "N1–H12", "length_ang": 1.357, "bond_order": 0.39}, {"atoms": "O11–H12", "length_ang": 1.168, "bond_order": 0.48}]}, {"point": "intermediate 6", "what": "an adduct", "molecules": "Si₂H₈N₂OF₂ + HO₂⁻ + 2 H₂O", "free_energy_at_25_C_kJ_per_mol": {"ωB97M-V": -8.0, "PBE0-D3(BJ)": -9.3, "r²SCAN-D4": -19.5, "LC-ωPBE-D3(BJ)": -6.3, "CCSD(T)": -2.3, "ωB97M-V in C-PCM": -9.1}, "energy_without_thermal_terms_by_ωB97M-V_kJ_per_mol": -98.1, "centre": "Si2", "centre's_charge": 1.89, "centre's_neighbours": [{"atoms": "Si2–N5", "group": "NH(Si), which leaves", "length_ang": 1.722, "bond_order": 0.79, "charge": -1.18, "hydrogen_bonds_accepted": 0}, {"atoms": "Si2–N1", "group": "NH₃", "length_ang": 1.849, "bond_order": 0.53, "charge": -0.82, "hydrogen_bonds_accepted": 0, "angle_from_the_leaving_atom": 121}, {"atoms": "Si2–F3", "group": "F", "length_ang": 1.723, "bond_order": 0.46, "charge": -0.65, "hydrogen_bonds_accepted": 0, "angle_from_the_leaving_atom": 90}, {"atoms": "Si2–F4", "group": "F", "length_ang": 1.717, "bond_order": 0.49, "charge": -0.66, "hydrogen_bonds_accepted": 0, "angle_from_the_leaving_atom": 92}, {"atoms": "Si2–O10", "group": "OH", "length_ang": 1.67, "bond_order": 0.72, "charge": -0.91, "hydrogen_bonds_accepted": 1, "angle_from_the_leaving_atom": 126}]}, {"point": "saddle 8", "what": "Between the two ends of its descents, Si2–O7 forms.", "unstable_mode_per_cm": "112i", "that_mode_mostly_changes": ["Si2–O7"], "free_energy_at_25_C_kJ_per_mol": {"ωB97M-V": 16.1, "PBE0-D3(BJ)": 22.2, "r²SCAN-D4": 8.7, "LC-ωPBE-D3(BJ)": 19.8, "CCSD(T)": 24.4, "ωB97M-V in C-PCM": 21.2}, "energy_without_thermal_terms_by_ωB97M-V_kJ_per_mol": -74.7, "centre": "Si2", "centre's_charge": 1.88, "centre's_neighbours": [{"atoms": "Si2–N5", "group": "NH(Si), which leaves", "length_ang": 1.756, "bond_order": 0.72, "charge": -1.16, "hydrogen_bonds_accepted": 1}, {"atoms": "Si2–N1", "group": "NH₃", "length_ang": 1.905, "bond_order": 0.5, "charge": -0.75, "hydrogen_bonds_accepted": 0, "angle_from_the_leaving_atom": 147}, {"atoms": "Si2–F3", "group": "F", "length_ang": 1.711, "bond_order": 0.48, "charge": -0.62, "hydrogen_bonds_accepted": 0, "angle_from_the_leaving_atom": 90}, {"atoms": "Si2–F4", "group": "F", "length_ang": 1.684, "bond_order": 0.52, "charge": -0.64, "hydrogen_bonds_accepted": 0, "angle_from_the_leaving_atom": 92}, {"atoms": "Si2–O7", "group": "O(O)", "length_ang": 2.77, "bond_order": 0.1, "charge": -0.58, "hydrogen_bonds_accepted": 2, "angle_from_the_leaving_atom": 79}, {"atoms": "Si2–O10", "group": "OH", "length_ang": 1.679, "bond_order": 0.69, "charge": -0.93, "hydrogen_bonds_accepted": 0, "angle_from_the_leaving_atom": 113}]}, "intermediate 3", "saddle 4", "intermediate 4", "saddle 5", "the products' complex"], "barrier_at_25_C_kJ_per_mol": {"ωB97M-V": 45.4, "PBE0-D3(BJ)": 48.2, "r²SCAN-D4": 42.3, "LC-ωPBE-D3(BJ)": 51.5, "CCSD(T)": 48.7, "ωB97M-V in C-PCM": 54.5}}, "net_reaction": {"about": "That bond's reaction with the neutral reagent, between separate molecules in the continuum with no explicit water, each at 1 mol/L but for water, which is pure. Against eight measured equilibria, ωB97M-V's net reactions are 28 kJ/mol (109%) too favourable for the four in which HF replaces a borate's OH, and 6 (47%) off on average for the rest.", "smiles": "N[Si](F)(F)N[SiH3] + OO >> N[SiH3] + N[Si](F)(F)OO", "free_energy_at_25_C_kJ_per_mol": {"ωB97M-V": -2.5, "PBE0-D3(BJ)": 1.0, "r²SCAN-D4": -9.2, "LC-ωPBE-D3(BJ)": 4.7, "CCSD(T)": -3.1, "ωB97M-V in C-PCM": -7.5}, "energy_without_thermal_terms_by_ωB97M-V_kJ_per_mol": 1.9}, "other_saddles_or_held_points": {"about": "These are the structures' own B3LYP-D4 energies, with no thermal terms, above the reactants' complex. None is on the paths above.", "list": [{"between": ["intermediate 4", "an adduct"], "is_a_saddle": true, "energy_kJ_per_mol": -36.5, "changing_bonds_ang": ["O–H 1.25", "O–H 1.18"]}, {"between": ["intermediate 4", "an adduct"], "is_a_saddle": true, "energy_kJ_per_mol": -22.2, "changing_bonds_ang": ["N–H 1.28", "O–H 1.22"]}, {"between": ["the products' complex", "an adduct"], "is_a_saddle": true, "energy_kJ_per_mol": -15.7, "changing_bonds_ang": ["Si–N 2.58"]}, {"between": ["the products' complex", "an adduct"], "is_a_saddle": true, "energy_kJ_per_mol": -13.6, "changing_bonds_ang": ["Si–N 2.79"]}, {"between": ["intermediate 5", "an adduct"], "is_a_saddle": true, "energy_kJ_per_mol": -2.5, "changing_bonds_ang": ["O–H 1.37", "O–H 1.10", "O–H 1.36", "O–H 1.10"]}, {"between": ["intermediate 3", "an adduct"], "is_a_saddle": true, "energy_kJ_per_mol": -2.3, "changing_bonds_ang": ["O–H 1.23", "O–H 1.06", "O–H 1.45", "O–H 1.20"]}, {"between": ["intermediate 2", "an adduct"], "is_a_saddle": true, "energy_kJ_per_mol": 0.1, "changing_bonds_ang": ["Si–O 2.58"]}, {"between": ["the reactants' complex", "an adduct"], "is_a_saddle": true, "energy_kJ_per_mol": 25.0, "changing_bonds_ang": ["Si–O 2.74"]}]}, "starts_in_the_search": 7052, "series": ["Si–NHSiH₃, with NH₂ or F on the centre, in which what changes is the number of F groups on the centre", "Si(NH₂)F₂–NHSiH₃ with each etchant"], "structures_ang": {"the separate cluster": ["N 0.248 1.161 1.427", "Si 1.192 0.328 0.321", "F 2.471 -0.463 0.915", "F 1.914 1.456 -0.581", "N 0.290 -0.795 -0.556", "Si -1.391 -0.720 -1.014", "H 0.493 2.091 1.761", "H -0.384 0.680 2.063", "H 0.787 -1.632 -0.867", "H -2.291 -1.127 0.095", "H -1.588 -1.644 -2.155", "H -1.741 0.665 -1.408"], "the reactants' complex": ["N 2.423 -0.533 0.569", "Si 1.416 0.002 1.823", "F 1.232 -1.281 2.786", "F 2.078 1.068 2.838", "N -0.013 0.643 1.227", "Si -1.139 1.810 1.838", "O -0.406 -0.649 -1.300", "O 0.484 -1.808 -1.208", "O -1.460 -0.899 -3.715", "O 1.121 1.394 -2.062", "O -2.612 -1.478 -0.086", "H -2.141 -1.582 -3.635", "H 2.719 0.143 -0.136", "H -0.270 0.213 0.311", "H -2.452 1.189 2.152", "H -0.580 2.402 3.076", "H -1.372 2.879 0.835", "H -2.440 -1.374 0.861", "H 3.188 -1.172 0.789", "H 1.204 -1.477 -0.620", "H 1.307 1.874 -1.242", "H -1.068 -0.821 -2.793", "H -1.769 -1.165 -0.533", "H 0.552 0.621 -1.774"], "saddle 1": ["N -0.941 -0.942 -1.671", "Si -1.526 -0.159 -0.312", "F -1.967 1.390 -0.482", "F -2.996 -0.824 -0.091", "N -0.643 -0.288 1.137", "Si -1.182 0.073 2.753", "O 1.332 1.673 0.284", "O 1.000 1.112 -1.024", "O 1.577 -2.227 0.980", "O 2.552 -0.912 -1.176", "O -0.210 2.985 -2.362", "H -1.541 -1.523 -2.250", "H -0.061 -0.691 -2.109", "H 0.106 -1.004 1.094", "H -1.699 -1.130 3.455", "H -0.056 0.621 3.548", "H -2.266 1.079 2.657", "H 0.732 1.148 0.855", "H 1.254 -3.084 0.662", "H 1.986 -1.796 0.182", "H 3.462 -0.595 -1.079", "H 1.956 -0.071 -1.137", "H -1.134 2.902 -2.083", "H 0.266 2.263 -1.831"], "intermediate 1": ["N -0.125 1.525 0.576", "Si 0.171 -0.192 0.753", "F -1.495 -0.482 0.999", "F 1.869 0.085 0.414", "N 0.560 -0.975 2.252", "Si -0.538 -1.683 3.372", "O 0.256 -1.128 -0.700", "O -0.924 -1.818 -1.170", "O 2.575 0.980 -2.077", "O -0.062 2.028 -2.179", "O -1.695 0.028 -2.986", "H 0.645 2.149 0.815", "H -0.988 1.880 0.983", "H 0.855 1.716 -2.337", "H 0.266 -2.224 4.502", "H -1.514 -0.715 3.942", "H -1.328 -2.811 2.809", "H -2.602 0.344 -2.854", "H -0.163 1.891 -1.193", "H 1.548 -1.034 2.492", "H -1.114 0.797 -2.732", "H 2.710 0.207 -2.645", "H -1.275 -1.173 -1.844", "H 2.368 0.607 -1.193"], "saddle 2": ["N -0.401 -2.236 -0.012", "Si -1.398 -0.679 0.098", "F -2.810 -1.536 0.133", "F -2.302 0.776 0.000", "N -0.667 -0.115 1.570", "Si -1.120 1.317 2.446", "O -0.864 -0.237 -1.490", "O 0.061 -1.169 -2.126", "O 0.251 2.271 -1.919", "O 2.192 0.613 0.817", "O 2.334 0.243 -1.937", "H 0.034 -1.921 -1.237", "H 0.384 -2.334 0.633", "H 1.254 0.403 0.992", "H -2.553 1.355 2.837", "H -0.812 2.554 1.689", "H -0.311 1.324 3.694", "H 3.083 -0.238 -2.320", "H -0.937 -3.104 0.010", "H -0.167 -0.812 2.122", "H 2.294 0.482 -0.153", "H -0.242 1.438 -1.747", "H 1.536 -0.343 -2.063", "H 1.161 1.948 -2.035"], "intermediate 2": ["N -0.969 -0.994 -1.088", "Si -0.973 0.583 0.057", "F -2.489 0.863 -0.530", "F -1.065 1.986 1.009", "N -0.803 -0.407 1.471", "Si -1.014 0.143 3.110", "O 0.297 1.305 -0.768", "O 0.971 0.620 -1.870", "O -0.786 0.530 -3.776", "O 2.179 -1.049 1.580", "O 3.169 -0.220 -0.847", "H -1.128 -0.732 -2.069", "H -0.080 -1.500 -1.069", "H 1.238 -0.797 1.519", "H -2.330 0.785 3.356", "H 0.049 1.090 3.519", "H -0.923 -1.064 3.973", "H 3.761 0.543 -0.769", "H -1.710 -1.651 -0.824", "H -0.887 -1.417 1.360", "H 2.567 -0.742 0.724", "H -0.063 0.643 -3.072", "H 2.308 0.146 -1.268", "H -1.318 1.336 -3.727"], "saddle 3": ["N -1.581 0.661 1.199", "Si 0.305 0.740 0.767", "F 0.306 2.319 1.408", "F 0.617 0.086 2.315", "N 1.983 0.865 0.195", "Si 2.797 -0.153 -0.912", "O 0.232 -0.849 -0.014", "O -1.050 -1.411 -0.415", "O -1.614 -2.938 1.742", "O -0.382 1.583 -0.885", "O -1.310 -0.132 -2.442", "H -2.101 1.488 0.902", "H -1.724 0.547 2.205", "H 0.360 2.042 -1.309", "H 2.124 -0.241 -2.237", "H 4.148 0.436 -1.152", "H 3.040 -1.557 -0.467", "H -2.249 0.041 -2.604", "H -1.976 -0.163 0.721", "H 2.567 1.529 0.700", "H -0.781 0.918 -1.611", "H -1.423 -2.400 0.930", "H -1.243 -0.857 -1.461", "H -1.044 -2.554 2.424"], "intermediate 3": ["N 2.010 0.984 0.052", "Si 0.413 -0.207 0.097", "F 1.167 -1.046 1.408", "F -0.165 0.769 -1.216", "N -0.409 0.887 1.301", "Si -0.011 0.990 2.974", "O -0.969 -1.350 -0.009", "O -2.181 -0.937 0.697", "O -2.216 -0.016 -2.802", "O 1.219 -1.243 -1.061", "O -0.134 -1.969 -3.328", "H 1.762 1.973 0.139", "H 2.661 0.772 0.813", "H 1.636 -2.003 -0.635", "H 1.431 1.236 3.261", "H -0.765 2.133 3.561", "H -0.402 -0.236 3.717", "H -0.925 -1.396 -3.281", "H 2.529 0.878 -0.823", "H -0.746 1.764 0.904", "H -1.827 -0.117 1.150", "H -1.541 0.290 -2.158", "H 0.366 -1.732 -2.506", "H -2.903 -0.426 -2.255"], "saddle 4": ["N -0.238 1.128 -0.866", "Si 0.631 -0.519 -0.171", "F 1.243 -2.032 0.365", "F 0.597 -1.065 -1.781", "N -1.115 -1.193 0.194", "Si -1.377 -2.931 0.299", "O 0.666 0.207 1.459", "O -0.591 0.067 2.207", "O 2.547 1.995 -2.374", "O 2.215 0.158 -0.432", "O -1.657 2.375 1.552", "H -0.716 1.669 -0.130", "H 0.465 1.745 -1.283", "H -1.849 -0.752 -0.367", "H -2.846 -3.154 0.253", "H -0.870 -3.439 1.592", "H -0.771 -3.683 -0.823", "H -1.131 3.076 1.965", "H -0.924 0.942 -1.603", "H -1.127 -0.654 1.286", "H 2.617 0.484 0.385", "H 2.492 1.316 -1.650", "H -1.264 1.512 1.896", "H 3.003 2.749 -1.972"], "intermediate 4": ["N -1.965 1.329 -0.818", "Si -0.278 0.352 -0.799", "F 0.539 1.863 -0.694", "F -0.218 0.485 -2.500", "N 1.497 -0.530 -0.871", "Si 2.960 0.493 -0.737", "O -0.224 0.377 0.964", "O -0.841 -0.784 1.628", "O 1.237 -2.316 1.495", "O -1.085 -1.153 -0.912", "O -3.255 0.159 1.655", "H -2.509 1.136 -1.663", "H -2.544 1.055 -0.008", "H -1.220 -1.430 0.023", "H 3.022 1.413 -1.889", "H 2.941 1.194 0.559", "H 4.135 -0.413 -0.780", "H -2.322 -0.243 1.726", "H -1.834 2.343 -0.770", "H 1.527 -1.081 -1.736", "H 1.500 -1.229 -0.104", "H 0.404 -1.746 1.640", "H -3.325 0.775 2.398", "H 1.855 -2.049 2.191"], "saddle 5": ["N -0.064 2.440 -0.937", "Si 0.220 0.639 -1.603", "F 0.499 1.189 -3.131", "F -1.441 0.553 -1.625", "N -0.620 0.252 1.281", "Si -2.330 0.042 1.430", "O 1.699 0.803 -0.768", "O 2.578 -0.377 -0.805", "O 2.148 -1.760 1.329", "O 0.353 -1.027 -1.789", "O -0.116 -2.966 0.213", "H -0.379 2.414 0.037", "H 0.786 3.011 -0.964", "H -0.041 -0.586 1.290", "H -2.995 1.321 1.074", "H -2.798 -0.322 2.800", "H -2.760 -1.036 0.512", "H 0.659 -2.640 0.725", "H -0.785 2.932 -1.473", "H -0.178 0.960 1.869", "H 1.306 -1.196 -1.545", "H 2.326 -1.155 0.518", "H -0.152 -2.324 -0.529", "H 2.085 -1.170 2.093"], "the products' complex": ["N 2.036 0.644 1.321", "Si 1.706 -0.768 0.366", "F 2.123 0.052 -1.073", "F 1.404 -1.699 1.797", "N -0.955 0.964 -1.731", "Si -2.585 0.664 -2.252", "O 2.918 -1.900 -0.130", "O 3.197 -3.060 0.698", "O -1.871 -0.467 1.615", "O 0.139 -1.061 -0.139", "O -0.499 2.039 1.348", "H 2.644 1.356 0.923", "H -2.681 -0.494 1.085", "H -0.292 1.252 -2.453", "H -3.333 0.099 -1.102", "H -2.534 -0.321 -3.360", "H -3.323 1.864 -2.734", "H 0.391 1.605 1.339", "H 2.228 0.526 2.313", "H -0.184 -0.439 -0.845", "H 2.577 -2.936 1.449", "H -1.160 -0.782 1.001", "H -0.840 1.579 -0.919", "H -1.107 1.282 1.486"], "saddle 6": ["N -1.823 -1.719 1.478", "Si -1.157 -1.516 -0.054", "F 0.427 -1.865 -0.123", "F -1.763 -2.710 -0.960", "N -1.484 -0.081 -0.898", "Si -2.641 0.211 -2.171", "O 2.917 -0.514 0.508", "O 2.392 0.833 0.268", "O 1.278 0.701 -2.136", "O 0.042 0.756 1.427", "O 3.720 2.358 1.948", "H -1.657 -1.023 2.201", "H -1.922 -2.653 1.871", "H -1.240 0.746 -0.345", "H -2.427 1.595 -2.652", "H -2.413 -0.755 -3.270", "H -4.049 0.073 -1.715", "H 3.207 1.766 1.312", "H 1.735 0.771 -1.244", "H 0.392 0.371 -1.904", "H 0.964 0.808 1.014", "H 0.195 0.524 2.354", "H 3.171 2.399 2.744", "H 2.136 -1.075 0.347"], "intermediate 5": ["N -0.819 -0.657 1.312", "Si -0.392 0.898 0.611", "F -0.341 0.160 -0.980", "F -0.383 1.628 2.181", "N -1.554 2.042 0.017", "Si -2.231 2.131 -1.563", "O 1.780 -2.728 0.659", "O 1.347 -2.177 1.922", "O 3.087 -0.613 -0.306", "O -0.121 -2.550 -1.440", "O 1.265 1.224 0.434", "H -1.338 -1.290 0.704", "H -1.295 -0.605 2.212", "H 0.544 -1.600 1.669", "H -1.232 2.399 -2.631", "H -2.981 0.911 -1.965", "H -3.196 3.265 -1.565", "H -1.887 2.731 0.688", "H 3.134 -0.637 -1.274", "H 2.335 -1.987 0.276", "H -0.251 -1.583 -1.379", "H 0.481 -2.732 -0.688", "H 1.637 1.685 1.200", "H 2.413 0.087 -0.094"], "saddle 7": ["N 0.849 -1.604 -0.098", "Si 0.178 -0.810 1.434", "F -0.392 -0.084 2.919", "F 0.156 -2.269 2.232", "N -1.247 -0.235 0.644", "Si -2.521 0.699 1.338", "O 1.898 2.117 -0.190", "O 2.737 1.553 -1.223", "O -1.631 0.130 -2.635", "O 1.620 0.075 1.589", "O 1.017 -0.165 -2.165", "H 0.952 -0.836 -1.211", "H 0.267 -2.399 -0.377", "H -1.326 -0.389 -0.361", "H -3.249 -0.002 2.428", "H -3.502 0.967 0.250", "H -2.084 2.016 1.871", "H 1.402 -0.717 -2.862", "H 1.778 -1.999 0.069", "H 1.665 0.565 2.424", "H 2.103 0.904 -1.676", "H -0.648 0.066 -2.491", "H -1.859 1.036 -2.380", "H 1.834 1.379 0.471"], "intermediate 6": ["N -0.158 0.603 -1.639", "Si 0.796 0.357 -0.074", "F 0.646 2.053 0.187", "F 0.874 -1.312 -0.469", "N 2.512 0.495 -0.036", "Si 3.448 1.923 0.226", "O -2.758 0.868 0.359", "O -2.668 0.194 -0.942", "O -2.662 -2.315 -0.401", "O -0.206 0.081 1.233", "O -1.063 -2.474 1.763", "H -0.055 1.542 -2.034", "H 0.083 -0.074 -2.369", "H 3.036 -0.364 -0.190", "H 4.879 1.517 0.180", "H 3.200 2.559 1.546", "H 3.241 2.963 -0.815", "H -1.712 -2.474 1.006", "H -1.226 0.457 -1.414", "H -0.416 -0.865 1.429", "H -1.609 -2.462 2.563", "H -2.701 -1.310 -0.617", "H -3.581 -2.594 -0.281", "H -1.901 0.632 0.786"], "saddle 8": ["N -1.663 1.030 0.543", "Si -0.871 -0.693 0.364", "F 0.147 -0.228 1.659", "F -1.802 -0.850 -1.030", "N 0.438 -1.640 -0.324", "Si 1.811 -2.223 0.562", "O 0.492 1.246 -1.069", "O 1.367 0.456 -1.928", "O -1.585 2.107 -2.305", "O -1.917 -1.617 1.296", "O 1.864 2.034 0.994", "H -1.067 1.688 1.053", "H -2.541 0.954 1.069", "H 1.211 -0.435 -1.529", "H 1.464 -2.870 1.855", "H 2.787 -1.142 0.843", "H 2.481 -3.241 -0.290", "H 1.582 1.364 1.635", "H -1.885 1.460 -0.367", "H 0.143 -2.245 -1.091", "H -1.626 -1.757 2.207", "H -1.487 3.065 -2.401", "H 1.361 1.752 0.159", "H -0.701 1.786 -1.905"]}, "run_times": ["search by a learned potential (OrbMol-v2) plus a model of solvation (24 atoms): 693 s on 32 vCPUs (AMD EPYC).", "convergence of saddles, with the descents to their ends, by B3LYP-D4 in C-PCM water, in PySCF, 16 runs (24 atoms): 212 to 733 s each on 8 vCPUs (AMD EPYC, Intel Xeon).", "relaxation of the lowest candidates by B3LYP-D4 in C-PCM water, in PySCF, 8 runs (24 atoms): 150 to 563 s each on 8 vCPUs (AMD EPYC, Intel Xeon).", "vibrations by B3LYP-D4 in C-PCM water, in PySCF, 16 runs (24 atoms): 551 to 1,033 s each on 16 vCPUs (AMD EPYC, Intel Xeon).", "def2-TZVPD single points in PySCF, in four functionals in SMD water, and in ωB97M-V also in C-PCM and a vacuum, 27 runs (4 to 24 atoms): 22 to 1,274 s each on 4 vCPUs (AMD EPYC, Intel Xeon).", "search by a learned potential (OrbMol-v2) plus a model of solvation, 2 runs (12 atoms): 94 to 329 s each on 16 vCPUs (AMD EPYC).", "relaxation of the lowest candidates by B3LYP-D4 in C-PCM water, in PySCF, 5 runs (4 to 12 atoms): 19 to 139 s each on 4 vCPUs (AMD EPYC, Intel Xeon).", "vibrations by B3LYP-D4 in C-PCM water, in PySCF, 5 runs (4 to 12 atoms): 13 to 238 s each on 4 vCPUs (AMD EPYC).", "search by a learned potential (OrbMol-v2) plus a model of solvation, 3 runs (4 to 9 atoms): 22 to 401 s each on 4 vCPUs (AMD EPYC)."]}